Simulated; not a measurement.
{"formula": "V6NiSb", "space_group": "Pm-3", "property": "plasma frequency and Fermi velocity", "method": {"name": "r²SCAN", "program": "The DFT code and BoltzTraP2 26.3.1", "known_error": "In our tests on 28 metals, its plasma frequencies missed the measured ones by 13% in the median and were mostly too high, most of all in the magnets Fe and FeSn, at 1.7 and 2.6 times the measured."}, "notes": ["BoltzTraP2 interpolated the bands from 121 irreducible k-points. The sums over the Fermi surface are at 300 K, without spin–orbit coupling. The plasma frequency is Drude's, unscreened. All electrons are taken to have one mean free path λ, which isn't calculated. Correlations that make electrons heavier are left out.", "These are the figures of the magnetic order that is given, and can change much with that order.", "The remaining notes are on the crystal's structure and ground state.", "r²SCAN can give a metal moments that are too large, or that the real one lacks, and can choose the wrong order."], "values": {"plasma_frequency_eV": 2.94, "rms_fermi_velocity_1e5_m_per_s": 2.42, "resistivity_times_mean_free_path_1e-16_ohm_m2": 14.6, "spin_polarisation_of_current_percent": -33}, "structure": {"cell": {"a": 4.796}, "sites": [["V", "6f", 0.2359, 0, 0.5], ["Ni", "1a", 0, 0, 0], ["Sb", "1b", 0.5, 0.5, 0.5]], "relaxed_in": "r²SCAN", "starting_structure": "a calculated one from the Open Quantum Materials Database"}, "ground_state": {"method": "r²SCAN", "program": "dft", "energy_above_hull_meV_per_atom": 99, "magnetic_order": "ferromagnetic"}, "notes_on_the_results": {"notes": ["The mean plasma frequency is 1.70 eV for the majority spin and 2.40 eV for the minority spin, which add in squares. In these sums the two spins have 0.40 and 0.38 states per eV and atom, with root-mean-square velocities of 1.95 and 2.82 × 10⁵ m/s. With one relaxation time, the current's spin polarisation is 33%, in favour of the minority spin."]}, "run_times": {"this_property": ["r²SCAN single point with band energies (8 atoms, 864 k-points, bands at 48 k-points, spin-polarised): 39 s on 4 vCPUs (Intel Xeon).", "r²SCAN single point with band energies, 2 runs (8 atoms, 864 k-points, spin-polarised): 8 s (bands at 121 k-points) and 37 s (bands at 320 k-points) on 16 vCPUs.", "BoltzTraP2, band interpolation and Boltzmann transport, 2 runs (8 atoms): 6 s (14 bands, 48 irreducible k-points) and 7 s (15 bands, 121 irreducible k-points) on 4 vCPUs (Intel Xeon).", "Together these used 15 vCPU-minutes."]}}